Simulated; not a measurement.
{"formula": "UO3", "space_group": "Pm-3m", "property": "point defect", "of": {"defect": "Ce on U's site"}, "method": {"name": "r²SCAN supercell at one k-point, searched from several starting structures in PBEsol, relaxed in VASP, given its energies by single points in our DFT code, corrected for its size, and set against HSE06's band edges", "program": "VASP 6.6.1 for the supercells' structures, with our DFT code for their energies, our DFT code for the band edges and the permittivity, and pydefect 0.10.1 for the correction", "known_error": "Levels of a 4f shell weren't checked against measurement, but in r²SCAN Eu's lay 1.1 and 2.9 eV nearer the valence band, in two crystals, than an empirical model of spectra puts them; formation energies were 0.5 eV off for Schottky and Frenkel pairs, nearly all in halides, and a like calculation of neutral oxygen vacancies was 0.8 eV off. All those tests but the oxygen vacancies' had VASP's energies for the supercells, and not our DFT code's. The cells weren't relaxed again in our DFT code, which would usually change the energies only slightly."}, "notes": ["The remaining notes are on the crystal's structure and ground state.", "A real form can lie above another if it is made at high pressure or temperature. DFT can also misrank two forms, as r²SCAN puts rutile above anatase, and hcp Co above bcc.", "Where empty 5f levels set the gap, that in r²SCAN can be far narrower than a hybrid functional's, and we haven't tested it against measurement.", "With spin–orbit coupling a gap in r²SCAN is usually too narrow, so it needn't be nearer the real one than the gap without."], "caution": "Some of these results are doubtful; see the notes after them.", "values": {"host_band_gap_eV": 3.24, "stable_charges": null, "transition_levels": [{"charges": "+1/0", "above_valence_band_eV": null, "below_conduction_band_eV": null}, {"charges": "0/-2", "above_valence_band_eV": null, "below_conduction_band_eV": null}], "formation_energy_with_fermi_level_at_valence_band_top_eV": {"+1": 2.02, "0": null, "-2": 4.88}, "formation_energy_with_fermi_level_in_mid_gap_eV": 1.64, "growth_for_these_energies": {"chemical_potentials_from_elements_at_0_K_eV": {"Ce": -9.53, "U": -10.44}, "in_equilibrium_with": ["solid U₃O₈", "solid CeO₂ from the Materials Project"]}, "unpaired_electrons": {"+1": 1, "0": 0, "-2": 0}}, "structure": {"cell": {"a": 4.14}, "sites": [["U", "1a", 0, 0, 0], ["O", "3d", 0.5, 0, 0]], "relaxed_in": "r²SCAN", "starting_structure": "a measured one from the Crystallography Open Database"}, "ground_state": {"method": "r²SCAN", "program": "our DFT code", "energy_above_hull_meV_per_atom": 19, "magnetic_order": "none"}, "notes_on_the_results": {"notes": ["Those differ slightly, which adds to the error of any difference between the runs, and can by itself fail a check.", "The perfect crystal gains by a distortion that a defect or a carrier set off in another calculation, so it is probably unstable at 0 K, and these numbers are for the undistorted form.", "Charges from +2 to −2 were calculated, in a supercell of 48 atoms whose images lie 10.1 Å apart. There, at one mean-value k-point, away from Γ, VASP relaxed 15 defect structures with PBEsol, and then, with r²SCAN, the best at each charge that the defect held. A relaxation stops, often at its first step in the second functional, once it is predicted to gain under 4 meV more in the first or 8 meV in the second, and that gain is counted. One that runs out of steps may have up to 50 meV left. The size correction (after Kumagai and Oba) uses a static permittivity of 23.", "Aligned by the mean electrostatic potential, HSE06's valence-band top lies 0.70 eV below r²SCAN's, and its conduction-band bottom 0.68 eV above r²SCAN's, whose gap is 1.86 eV with the supercell's settings. These values leave out spin–orbit coupling, which narrows the ground state's gap by 0.84 eV. Unless it is said below, a deep level stays put while those edges move, so its depth changes by that edge's shift.", "The formation energies and levels are from single points in our DFT code with r²SCAN, at the same k-point, on the structures that VASP relaxed: the perfect cell's and the defect's at charges of +1, 0 and −2, and also as the trapped hole distorts it. The elements' energies are our DFT code's too, as the chemical potentials are. The structures, the spins, the orbitals that decide which states count and the relaxation that follows a capture are VASP's. So are r²SCAN's own gap and band edges above.", "At a charge of −2, it has 6 O at 2.22 Å, where U had 6 O at 2.07 Å. At a charge of +1, with one unpaired electron and 88% of the atoms' spin on two O, it has 6 O at 2.03 to 2.44 Å, where U had 6 O at 2.07 Å, and lies 0.4 Å off the site, and 2 O atoms have moved 0.8 to 1.0 Å off their sites, and two O have formed a bond of 1.30 Å.", "By these energies the crystal can't form from O₂ at 1000 K and 1 bar (−1.10 eV for O), so the growth that needs the least of that gas is taken, whether or not it is the best.", "The following capture's numbers are only for information, and aren't settled, since the energy of one of its two charges isn't. At a charge of +1 the defect can capture an electron from the conduction-band bottom, which frees 2.17 eV. The atoms then move, by 4.0 amu^½ Å in mass-weighted distance, and give 1.01 eV to phonons, so the emission peaks at 1.16 eV. Of that relaxation, 0.22 eV is the correction for the cell's size, mostly for the ions' polarisation beyond it. The motion and its forces are only those within the cell. By the forces that set off that motion, the phonons' mean energy is 88 meV, and so the Huang–Rhys factor is 11. That makes the band 0.70 eV wide at half its height in the cold, and 0.72 eV at 300 K. The two states' parabolas cross 0.33 eV up, which is the classical barrier to capture without light. Any error in HSE06's gap passes into these energies. This capture is at the level (+1/0), 1.07 eV above the valence-band top and 2.17 eV below the conduction-band bottom. That isn't among the levels above, since the state at a charge of 0 misses being stable by 0.12 eV where it comes nearest. In that state, it has 6 O at 2.09 to 2.29 Å, where U had 6 O at 2.07 Å, and 2 O atoms have moved 0.9 Å off their sites, and two O have formed a bond of 1.43 Å.", "Where Ce has a partly filled d or f shell, its levels are less sure, since r²SCAN misplaces such a shell. Spin–orbit coupling is left out, though it is strong in the f shell of Ce. Much of the conduction-band bottom lies on U, whose 5f levels r²SCAN misplaces, so the defect's levels are less sure than usual.", "The closed shell at a charge of 0 came out unstable beside a stable open one, from whose structure it wasn't started. So a lower form or spin of it may have been missed, and its energy and levels aren't settled.", "These numbers aren't settled, and are only for information. The charges that came out stable are +1 and −2. With the Fermi level at the valence-band top, the formation energy came out at 3.09 eV at a charge of 0. Counted from the valence-band top, the runs put the level (+1/−2) at 0.96 eV.", "With the Fermi level at the valence-band top, the formation energy is 4.70 eV at a charge of −1. By these runs that charge is never stable.", "With the Fermi level less than 0.80 eV below the conduction-band bottom its energy is below zero, so it would form until it had pushed the Fermi level back.", "Only the nearest neighbours are listed, so longer bonds may be left out. HSE06 often makes so wide a gap too narrow, by a few tenths of an eV or, in the widest, by over 2 eV, so levels may lie further from one edge or both than is given, and one just inside the true gap may be missed. The edges' error also passes into the formation energies of charged states, and of those with a shallow or localised carrier.", "The remaining notes are on the crystal's structure and ground state.", "The crystal lies 19 meV per atom above another structure of this formula, one from our own calculations in space group I4/mmm."]}, "run_times": {"this_property": ["Our DFT code, r²SCAN single point, 6 runs: from 2 s (4 atoms, 128 k-points) to 2.9 min (48 atoms, 1 k-point, spin-polarised, charged cell) on 4 vCPUs, summing to 8.9 min.", "Our DFT code, HSE06 single point (4 atoms, 128 k-points): 5 s on 16 vCPUs (Intel Xeon).", "Our DFT code, r²SCAN single point with band energies (4 atoms, 256 k-points, bands at 4 k-points): 6 s on 4 vCPUs (Intel Xeon).", "Our DFT code, r²SCAN DFPT Γ-point phonons, permittivity and Born charges with their ground state (4 atoms, 256 k-points, 256-point k-mesh for the field's response in a reduced basis, 800-point k-mesh for the sum of the electric susceptibility): 91 s on 4 vCPUs (Intel Xeon).", "pydefect, finite-size charge corrections, 21 runs: 2 to 3 s each on 4 vCPUs, summing to 44 s.", "Our DFT code, r²SCAN single point with band energies (4 atoms, 256 k-points, bands at 22 k-points): 3 s on 4 vCPUs (Intel Xeon).", "Its runs, timed or not, include those on the perfect crystal, and any on an element, but not those behind its hull of competing phases."]}}